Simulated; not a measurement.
{"formula": "CsMnPuCl6", "space_group": "P312", "property": "Bader charges", "method": {"name": "r²SCAN+U (U = 1.7 eV on Mn and 1 eV on Pu), with Bader's analysis of the density", "program": "our DFT code", "known_error": "In our tests on over 100 crystals, our DFT code's and VASP's mean charges of an element differed by 0.01 e in the median, and by about 0.3 e at most, in perchlorates, where our DFT code's match a calculation with all the electrons."}, "notes": ["A Bader charge is not an oxidation state: in a salt it's usually smaller, and in an alloy it also counts how the atoms share the space.", "Our own script averages the atoms' charges, and gives any maximum of the density on a bond between two like atoms of a non-metal or metalloid to those atoms.", "The values leave out spin–orbit coupling.", "The remaining notes are on the crystal's structure and ground state.", "In our tests on five chlorides and bromides, the gap in r²SCAN with a U was up to 1.5 eV too narrow.", "With spin–orbit coupling a gap in r²SCAN+U is usually too narrow, so it needn't be nearer the real one than the gap without.", "r²SCAN+U can choose the wrong magnetic order, or give one to a crystal that really has none."], "caution": "The crystal's structure or ground state is in some doubt; see the notes after the results.", "values": {"mean_charges_e": {"Cs": 0.91, "Mn": 1.47, "Pu": 2.07, "Cl": -0.74}, "mean_basin_volumes_Å3": {"Cs": 39.9, "Mn": 11.5, "Pu": 20.7, "Cl": 34.4}}, "structure": {"cell": {"a": 6.921, "c": 7.717}, "sites": [["Cs", "1a", 0, 0, 0], ["Mn", "1d", "1/3", "2/3", 0.5], ["Pu", "1f", "2/3", "1/3", 0.5], ["Cl", "6l", 0.0193, 0.3817, 0.6938]], "relaxed_in": "r²SCAN+U (U = 1.7 eV on Mn and 1 eV on Pu)", "starting_structure": "a calculated one from the Alexandria database"}, "ground_state": {"method": "r²SCAN+U", "program": "our DFT code", "energy_above_hull_meV_per_atom": 31, "magnetic_order": "ferrimagnetic"}, "repeats": [{"of": "Bader's analysis", "report": ["The program critic2 divided VASP's r²SCAN+U density of our DFT code's structure among the atoms by Bader's method.", "VASP can't search for the lowest filling of the d and f orbitals, so it was started from the one that our DFT code found, and kept that.", "Bader charges, in e, as each element's mean: Cs +0.91, Mn +1.46, Pu +2.06 and Cl −0.74."]}], "notes_on_the_results": {"notes": ["The basins leave out 13% of the cell, where the density is under 0.001 electrons per bohr³.", "The remaining notes are on the crystal's structure and ground state.", "The ground state's moments on plutonium are the spins alone, without the orbital moments that spin–orbit coupling brings. The real moments on plutonium, and their order, may be quite different, or they may vanish.", "An order of the f orbitals shifts atoms by up to 0.03 Å, which is averaged out in the structure that is given."]}, "run_times": {"this_property": ["Our DFT code, r²SCAN+U single point with Bader charges (9 atoms, 144 k-points, spin-polarised): 68 s on 16 vCPUs (Intel Xeon)."]}}